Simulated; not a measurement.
{"material": "amorphous SiO₂/largely crystalline HfO₂ with an oxide layer of 50% Dy and 50% V", "family": "dipole layers between amorphous silica and largely crystalline hafnia", "design": {"dopant": "Dy", "codopant": "V", "share": 50}, "added_cations_1e14_per_cm2": {"Dy": 3.63, "V": 3.63}, "method": "Learned potentials made this structure. NEP89 quenched the two films, and PET-MAD relaxed them, and then, with every mass set to 25 u, melted the middle of the stack at 5000 K, held it at 3200 K for 4.5 ps, cooled it to 1400 K in 9 ps and then to 100 K, and relaxed it. r²SCAN in our DFT code at 500 eV (PAW, Γ point, dipole correction) then relaxed it for up to 12 steps, towards 0.12 eV/Å. Atoms tagged 0 stayed where the potentials put them, and those tagged 2 moved as one body. The undoped stacks' and crystalline oxides' values were calculated beforehand in our DFT code, with the same PAW files. A threshold shift is the vacuum step of a blank, which is the same stack with a layer of HfO₂, less this stack's. The learned potential is poor for open 4f shells, so it melted Y in place of Dy, and only the DFT relaxation tells the two apart. There Dy is trivalent, with its 4f electrons held in the core, so their levels are left out of the gap.", "check_against_measurements": "This method missed its check: for six elements, differences between mean shifts were 0.32 V off, where 0.25 was allowed and predicting no change gives 0.44. That supports a large change's direction, and not its size. The other quantities are unchecked. Measured with Dy alone, in other stacks: about −0.25 V from a 1 nm cap, of which an unknown share reached the interface (Van Elshocht et al., Journal of Vacuum Science and Technology B 27, 209, 2009). No measured shift was compared for V.", "limits": "There is no silicon channel, gate metal or fixed charge, and the layer was put at the interface by hand. The potentials have no explicit long-range electrostatics. PET-MAD's energies favour large dipoles more than r²SCAN's do, so it probably exaggerates differences between layers. The slab's free faces can set its gap. The melt's height is fixed by an assumed volume for each oxide, which the added thickness mostly repeats.", "note": "This is one small glass. Its step scatters from glass to glass by 0.6 to 1.2 V, depending on the layer, so only the mean of many is a prediction. A state's shares are as our DFT code divides it among the atoms, and another division would give other shares.", "caution": "Some of these results are doubtful; see the notes after them.", "zero_of_the_shifts": "The blank only adds HfO₂ to HfO₂, which should shift nothing, yet its vacuum step lies 0.26 ± 0.05 V from that of the stack with no layer, for an unknown cause. So the zero of these shifts is unsure by about that much, and those from the blank were mostly more negative than the measured ones.", "threshold_shift_of_all_cells_V": {"mean": -0.297, "standard_error": 0.083, "cells": 126, "mean_from_the_stack_with_no_layer": -0.037}, "r2SCAN": {"vacuum_step_hafnia_less_silica_eV": -1.02, "slab_gap_eV": 2.286, "highest_filled_state_shares": {"O": 0.94, "Si": 0.0, "Hf": 0.06, "V": 0.0, "Dy": 0.0}, "lowest_empty_state_shares": {"O": 0.29, "Si": 0.0, "Hf": 0.03, "V": 0.67, "Dy": 0.01}, "threshold_shift_V": -0.821, "largest_force_left_eV_per_angstrom": 0.061, "dopants": {"Dy": {"effective_coordination_number": 5.32, "oxygen_bond_angstrom": 2.266, "share_of_its_oxygens_on_Si": 0.29, "share_of_its_oxygens_on_Hf": 0.62}, "V": {"effective_coordination_number": 3.68, "oxygen_bond_angstrom": 1.697, "share_of_its_oxygens_on_Si": 0.13, "share_of_its_oxygens_on_Hf": 0.53}}, "Si_O_Si_bridges": 44, "oxygens_on_one_Si": 8, "O_O_bonds": 0}, "structure_from_the_learned_potentials": {"cell_angstrom": [10.5, 10.5, 30.0], "elements": "O Si O Si O O Si Si O Si O Si O O O O Si O O O O Si Si O O O Si O O O O O Si O O O O Si O O O O Si O O Si Si Si O O O Si O O Si O O O O O O Si Si O O O O O Si Si Si Si O Hf O O Hf O O O Hf Hf O O O Hf O Hf O Hf O O Hf O O O O Hf O O O O O Hf Hf O O Hf Hf O O Hf Hf O Hf O O Hf O O O O O O O O Hf O Hf O Hf O O O O O O Hf O O O Hf Hf Hf O O V V O O O O Dy O Dy O O O Dy O V O O Dy O V O O", "tags": "001110000111110001010111100110010101011101101011111100110110000000000011112222222112121111212222121111112121222222222121111222211122121211112111111111111111111111111111", "positions_angstrom": [[10.264, 2.8, 5.549], [2.263, 7.018, 7.093], [1.288, 7.54, 13.224], [8.007, 1.995, 10.966], [1.332, 8.881, 11.016], [3.798, 2.827, 8.338], [10.419, 5.594, 7.588], [8.931, 3.667, 6.057], [3.517, 6.931, 6.09], [1.538, 9.002, 12.62], [2.941, 1.183, 12.279], [3.52, 3.437, 9.8], [4.908, 3.267, 10.642], [4.484, 10.335, 10.643], [2.628, 7.058, 8.674], [5.298, 7.05, 7.914], [6.586, 6.3, 8.506], [9.726, 6.276, 18.472], [7.691, 7.498, 8.571], [8.615, 7.199, 10.942], [1.378, 5.684, 6.91], [10.026, 0.969, 13.276], [4.079, 0.037, 12.213], [9.206, 2.308, 9.966], [0.659, 0.785, 10.734], [4.754, 1.205, 6.397], [3.985, 2.627, 6.734], [6.873, 1.085, 10.312], [0.548, 2.17, 12.797], [5.816, 10.239, 8.367], [1.142, 0.468, 6.179], [5.502, 0.285, 12.938], [9.658, 3.0, 8.619], [3.185, 9.276, 12.883], [2.437, 2.69, 6.185], [2.711, 5.384, 13.195], [10.167, 6.987, 8.365], [7.556, 8.166, 11.772], [3.363, 4.99, 9.631], [7.39, 3.455, 11.28], [7.506, 3.908, 5.271], [1.38, 6.082, 10.975], [5.973, 10.273, 9.98], [3.308, 9.922, 7.489], [6.426, 7.469, 12.734], [5.055, 7.336, 6.327], [0.487, 9.846, 10.039], [9.068, 7.678, 9.412], [6.346, 5.557, 9.95], [5.726, 4.994, 12.458], [9.504, 9.216, 9.769], [1.357, 5.983, 12.612], [1.452, 8.335, 6.585], [1.031, 9.946, 8.585], [2.777, 6.402, 10.139], [2.192, 2.89, 10.564], [5.306, 8.948, 6.103], [3.808, 7.149, 11.091], [6.779, 9.042, 10.653], [5.923, 6.235, 5.461], [10.247, 4.506, 8.771], [1.723, 9.815, 7.164], [6.281, 4.722, 6.032], [6.855, 5.044, 7.522], [4.933, 3.802, 6.104], [8.547, 2.899, 7.44], [9.44, 5.187, 6.367], [0.447, 2.175, 8.034], [0.943, 2.064, 6.464], [4.836, 10.209, 7.061], [1.609, 1.795, 11.592], [6.066, 4.343, 10.987], [5.479, 0.169, 18.86], [2.079, 1.772, 20.533], [0.652, 6.474, 24.665], [0.646, 8.915, 24.727], [9.401, 2.528, 24.304], [2.397, 6.523, 22.707], [4.147, 6.472, 24.664], [2.398, 1.275, 22.723], [2.397, 7.769, 24.296], [3.905, 3.926, 19.141], [7.608, 0.196, 21.132], [9.398, 9.248, 22.914], [4.028, 10.18, 16.437], [5.9, 2.527, 24.305], [2.35, 0.181, 19.226], [7.252, 8.171, 14.588], [2.721, 7.75, 15.955], [2.569, 6.551, 20.527], [5.895, 6.527, 22.706], [5.769, 4.978, 19.08], [0.65, 5.11, 23.189], [2.398, 3.993, 22.907], [7.649, 8.916, 24.729], [0.649, 3.672, 24.723], [4.313, 10.41, 21.118], [9.398, 7.771, 24.297], [7.985, 6.042, 14.384], [4.102, 5.223, 21.018], [4.385, 7.727, 20.502], [7.326, 3.243, 14.041], [2.686, 5.63, 18.762], [9.253, 1.495, 20.594], [4.148, 10.362, 23.205], [0.564, 0.2, 21.093], [9.401, 6.523, 22.71], [5.486, 1.107, 16.927], [7.65, 10.363, 23.207], [5.9, 3.998, 22.91], [7.65, 1.23, 24.682], [2.399, 2.525, 24.305], [0.648, 10.362, 23.206], [9.402, 3.993, 22.905], [7.652, 5.11, 23.186], [0.652, 1.228, 24.681], [4.147, 8.914, 24.725], [6.904, 1.148, 14.091], [4.15, 1.228, 24.68], [0.025, 5.219, 13.177], [7.435, 1.56, 17.116], [7.514, 2.519, 19.969], [7.705, 5.516, 21.082], [5.9, 9.252, 22.917], [7.652, 3.672, 24.72], [5.899, 1.279, 22.723], [5.898, 7.77, 24.296], [9.611, 3.969, 15.561], [0.518, 9.612, 19.317], [9.884, 8.33, 20.329], [4.148, 5.109, 23.188], [2.398, 9.248, 22.914], [4.229, 2.515, 20.589], [9.399, 1.274, 22.724], [7.346, 7.296, 19.18], [7.647, 6.475, 24.66], [8.18, 8.133, 16.509], [5.906, 1.24, 20.597], [0.722, 5.692, 20.994], [7.562, 5.555, 17.088], [4.148, 3.671, 24.721], [9.457, 6.5, 20.585], [3.938, 9.412, 19.423], [5.905, 6.322, 20.485], [9.264, 0.942, 14.7], [2.277, 2.91, 18.94], [4.183, 8.492, 16.299], [6.674, 4.781, 13.991], [5.436, 1.817, 15.117], [9.618, 0.566, 18.819], [7.037, 10.074, 15.356], [0.301, 2.703, 20.708], [1.247, 7.016, 17.404], [0.48, 10.11, 13.201], [7.163, 3.567, 18.075], [8.284, 8.953, 13.025], [2.056, 8.139, 19.344], [8.594, 1.245, 12.328], [8.971, 10.438, 16.732], [5.28, 7.94, 15.012], [9.697, 5.342, 14.743], [0.17, 9.002, 17.428], [5.53, 5.023, 15.076], [4.247, 6.852, 13.112], [10.471, 6.459, 15.704], [8.223, 6.888, 17.762], [4.649, 8.084, 17.856], [5.079, 2.828, 17.82]]}, "structure_after_r2SCAN": {"cell_angstrom": [10.5, 10.5, 30.0], "elements": "O Si O Si O O Si Si O Si O Si O O O O Si O O O O Si Si O O O Si O O O O O Si O O O O Si O O O O Si O O Si Si Si O O O Si O O Si O O O O O O Si Si O O O O O Si Si Si Si O Hf O O Hf O O O Hf Hf O O O Hf O Hf O Hf O O Hf O O O O Hf O O O O O Hf Hf O O Hf Hf O O Hf Hf O Hf O O Hf O O O O O O O O Hf O Hf O Hf O O O O O O Hf O O O Hf Hf Hf O O V V O O O O Dy O Dy O O O Dy O V O O Dy O V O O", "tags": "001110000111110001010111100110010101011101101011111100110110000000000011112222222112121111212222121111112121222222222121111222211122121211112111111111111111111111111111", "positions_angstrom": [[10.264, 2.8, 5.549], [2.263, 7.018, 7.093], [1.35, 7.516, 13.208], [8.031, 1.988, 10.961], [1.361, 8.872, 11.009], [3.798, 2.827, 8.338], [10.419, 5.594, 7.588], [8.931, 3.667, 6.057], [3.517, 6.931, 6.09], [1.58, 8.982, 12.611], [2.984, 1.184, 12.293], [3.543, 3.44, 9.799], [4.932, 3.261, 10.634], [4.499, 10.338, 10.638], [2.628, 7.058, 8.674], [5.298, 7.05, 7.914], [6.586, 6.3, 8.506], [9.792, 6.337, 18.454], [7.691, 7.498, 8.571], [8.629, 7.187, 10.93], [1.378, 5.684, 6.91], [10.065, 0.953, 13.262], [4.111, 0.028, 12.211], [9.229, 2.291, 9.96], [0.706, 0.778, 10.737], [4.754, 1.205, 6.397], [3.985, 2.627, 6.734], [6.893, 1.077, 10.314], [0.59, 2.154, 12.804], [5.816, 10.239, 8.367], [1.142, 0.468, 6.179], [5.539, 0.245, 12.927], [9.658, 3.0, 8.619], [3.222, 9.264, 12.873], [2.437, 2.69, 6.185], [2.766, 5.354, 13.151], [10.167, 6.987, 8.365], [7.572, 8.16, 11.753], [3.4, 4.994, 9.623], [7.416, 3.451, 11.268], [7.506, 3.908, 5.271], [1.411, 6.08, 10.956], [5.987, 10.271, 9.977], [3.308, 9.922, 7.489], [6.462, 7.448, 12.717], [5.055, 7.336, 6.327], [0.507, 9.839, 10.044], [9.074, 7.68, 9.407], [6.36, 5.554, 9.948], [5.741, 4.991, 12.446], [9.521, 9.214, 9.781], [1.406, 5.96, 12.59], [1.452, 8.335, 6.585], [1.031, 9.946, 8.585], [2.808, 6.402, 10.131], [2.224, 2.892, 10.576], [5.306, 8.948, 6.103], [3.835, 7.156, 11.083], [6.79, 9.032, 10.634], [5.923, 6.235, 5.461], [10.247, 4.506, 8.771], [1.723, 9.815, 7.164], [6.281, 4.722, 6.032], [6.855, 5.044, 7.522], [4.933, 3.802, 6.104], [8.547, 2.899, 7.44], [9.44, 5.187, 6.367], [0.447, 2.175, 8.034], [0.943, 2.064, 6.464], [4.836, 10.209, 7.061], [1.651, 1.79, 11.6], [6.088, 4.336, 10.98], [5.484, 0.228, 18.817], [2.116, 1.827, 20.485], [0.676, 6.582, 24.628], [0.671, 9.024, 24.689], [9.425, 2.636, 24.266], [2.422, 6.631, 22.669], [4.171, 6.581, 24.626], [2.423, 1.383, 22.685], [2.422, 7.877, 24.258], [3.94, 3.996, 19.105], [7.628, 0.273, 21.09], [9.422, 9.356, 22.876], [4.078, 10.204, 16.325], [5.925, 2.636, 24.267], [2.374, 0.24, 19.168], [7.306, 8.162, 14.569], [2.766, 7.773, 15.896], [2.599, 6.616, 20.492], [5.919, 6.635, 22.668], [5.808, 5.038, 19.024], [0.675, 5.218, 23.151], [2.423, 4.101, 22.869], [7.674, 9.024, 24.691], [0.673, 3.78, 24.685], [4.318, 10.499, 21.076], [9.422, 7.879, 24.259], [8.037, 6.024, 14.363], [4.134, 5.297, 20.971], [4.422, 7.792, 20.454], [7.364, 3.225, 13.995], [2.712, 5.698, 18.724], [9.285, 1.556, 20.551], [4.173, 10.47, 23.167], [0.594, 0.268, 21.048], [9.426, 6.631, 22.672], [5.492, 1.162, 16.897], [7.674, 10.472, 23.169], [5.924, 4.106, 22.872], [7.674, 1.338, 24.644], [2.423, 2.633, 24.267], [0.673, 10.47, 23.168], [9.427, 4.102, 22.867], [7.676, 5.218, 23.148], [0.676, 1.336, 24.644], [4.171, 9.022, 24.687], [6.938, 1.121, 14.072], [4.174, 1.336, 24.642], [0.075, 5.192, 13.138], [7.438, 1.575, 17.07], [7.536, 2.577, 19.923], [7.732, 5.602, 21.038], [5.924, 9.36, 22.879], [7.676, 3.78, 24.682], [5.924, 1.387, 22.685], [5.922, 7.878, 24.258], [9.63, 3.925, 15.488], [0.542, 9.67, 19.278], [9.891, 8.409, 20.289], [4.173, 5.217, 23.15], [2.422, 9.356, 22.876], [4.275, 2.599, 20.55], [9.424, 1.382, 22.686], [7.379, 7.352, 19.11], [7.671, 6.583, 24.622], [8.272, 8.146, 16.453], [5.934, 1.306, 20.559], [0.75, 5.772, 20.959], [7.641, 5.577, 17.064], [4.172, 3.779, 24.683], [9.489, 6.581, 20.559], [3.955, 9.472, 19.398], [5.936, 6.383, 20.432], [9.302, 0.933, 14.678], [2.323, 2.961, 18.899], [4.227, 8.517, 16.248], [6.722, 4.765, 13.959], [5.473, 1.82, 15.063], [9.64, 0.613, 18.772], [7.083, 10.057, 15.328], [0.332, 2.758, 20.643], [1.312, 7.05, 17.373], [0.524, 10.091, 13.195], [7.195, 3.603, 18.032], [8.308, 8.961, 12.991], [2.08, 8.204, 19.329], [8.641, 1.237, 12.307], [9.01, 10.452, 16.702], [5.349, 7.897, 15.009], [9.748, 5.313, 14.706], [0.209, 9.02, 17.397], [5.59, 4.986, 15.062], [4.281, 6.854, 13.106], [10.553, 6.389, 15.691], [8.297, 6.921, 17.726], [4.663, 8.146, 17.823], [5.108, 2.891, 17.772]]}, "notes_on_the_results": {"known_limit": "Where our DFT code holds a lanthanide's 4f shell in the core, it uses pslibrary's PAW files with an added f projector. That projector was set by agreement with VASP, so a repeat in VASP isn't wholly independent. "}, "run_times": ["melt and quench of 2 cells with the learned potential PET-MAD, 64 runs (168 atoms): 2,543 to 5,725 s each on 4 vCPUs (AMD EPYC, Intel Xeon).", "r²SCAN relaxation in our DFT code, 128 runs (168 atoms): 115 to 1,198 s each on 16 vCPUs (AMD EPYC, Intel Xeon).", "HSE06 single point in our DFT code, 4 runs (168 atoms): 693 to 1,513 s each on 16 vCPUs (AMD EPYC, Intel Xeon)."]}